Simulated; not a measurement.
{"formula": "NiTa2O6", "space_group": "P4_2/mnm", "property": "the elastic constants, and the bulk, shear and Young's moduli, in a hybrid", "method": {"name": "small strains in a hybrid, starting from the crystal as relaxed in r²SCAN0", "program": "dft", "run_in": "r²SCAN0", "as_run": ["The DFT code strained the relaxed crystal in r²SCAN0. Its stresses aren't corrected for its coarse k-mesh, since r²SCAN may not hold this insulator's state."], "in_general": "The crystal is strained slightly along each independent direction, in the hybrid that relaxed it and its own magnetic order. Each cell's atoms are relaxed on a coarse k-mesh, and r²SCAN's change of stress on a fine one corrects for that, except in a magnetic or correlated insulator, or where a strain nearly closes r²SCAN's gap. The moduli are Hill's means at 0 K. The DFT code relaxes the crystal and each strained cell's atoms, and gives the stresses. Our own scripts combine them and fit the constants."}, "caution": "Some of these results are doubtful; see the notes after them.", "values": {"bulk_modulus_in_GPa": 225, "shear_modulus_in_GPa": 104, "Young's_modulus_in_GPa": 270}, "structure": {"cell": {"a": 4.701, "c": 9.088}, "sites": [["Ni", "2a", 0, 0, 0], ["Ta", "4e", 0, 0, 0.3315], ["O", "4f", 0.3106, 0.3106, 0], ["O", "8j", 0.2973, 0.2973, 0.3253]], "relaxed_in": "r²SCAN0", "starting_structure": "a measured one from the Crystallography Open Database"}, "notes_on_the_results": {"notes": ["The DFT code strained the relaxed crystal in r²SCAN0. Its stresses aren't corrected for its coarse k-mesh, since r²SCAN may not hold this insulator's state.", "Elastic constants in GPa (atoms relaxed under strains of about 1%, x along a and y in the plane of a and b, averaged over magnetic domains): C₁₁ = 290, C₁₂ = 189, C₁₃ = 163, C₃₃ = 438, C₄₄ = 97.4, C₆₆ = 211.", "A polycrystal, by Hill's mean: bulk modulus 225 GPa, shear modulus 104 GPa, Young's modulus 270 GPa, Poisson's ratio 0.30."]}, "run_times": {"this_calculation": ["r²SCAN0 relaxation in a fixed cell for the elastic constants, 7 runs (36 atoms, 12 k-points, spin-polarised): from 11 min (3 steps) to 74 min (11 steps) on 16 vCPUs (AMD EPYC), summing to 4.4 h."]}}